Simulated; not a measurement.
{"formula": "La2Cu2I", "space_group": "P-6m2", "property": "electric field gradients and quadrupole couplings", "method": {"name": "r²SCAN+rVV10", "program": "dft", "known_error": "In our tests on 74 crystals, 83 quadrupole couplings of various elements lay typically 10% from the measured ones, and within 25% four times in five, though small ones can be far off."}, "notes": ["The gradients are for atoms at rest. Vzz is the tensor's principal value of largest size. A coupling is the size of eQVzz/h, for the isotope's tabulated quadrupole moment Q (Stone, IAEA, INDC(NDS)-0833, 2021). A site's number counts its element's sites in the structure's order.", "Spin–orbit coupling is left out, which can move the gradients at and beside I. In our tests it moved some heavy elements' by next to nothing, and Bi's in Bi₂Se₃ by over half."], "caution": "Some of these results are doubtful; see the notes after them.", "values": {"sites": {"La": {"Vzz_1e21_V_per_m2": -0.17, "asymmetry": 0.0, "isotope": "139La", "quadrupole_coupling_size_MHz": 0.84, "highest_NQR_line_MHz": 0.18}, "Cu1": {"Vzz_1e21_V_per_m2": 7.8, "asymmetry": 0.0, "Vzz_axis": "along c", "isotope": "63Cu", "quadrupole_coupling_size_MHz": 41.5, "highest_NQR_line_MHz": 20.7}, "Cu2": {"Vzz_1e21_V_per_m2": 7.0, "asymmetry": 0.0, "Vzz_axis": "along c", "isotope": "63Cu", "quadrupole_coupling_size_MHz": 37.2, "highest_NQR_line_MHz": 18.6}, "I": {"Vzz_1e21_V_per_m2": 8.17, "asymmetry": 0.0, "isotope": "127I", "quadrupole_coupling_size_MHz": 136, "highest_NQR_line_MHz": 40.8}}}, "structure": {"cell": {"a": 4.243, "c": 8.689}, "sites": [["La", "2g", 0, 0, 0.2097], ["Cu", "1c", "1/3", "2/3", 0], ["Cu", "1e", "2/3", "1/3", 0], ["I", "1d", "1/3", "2/3", 0.5]], "relaxed_in": "r²SCAN+rVV10", "starting_structure": "a calculated one from the Materials Project"}, "ground_state": {"method": "r²SCAN+rVV10", "program": "dft", "energy_above_hull_meV_per_atom": 0, "magnetic_order": "none"}, "notes_on_the_results": {"notes": ["By Löwdin's projections, Cu1's d orbitals hold 9.67 electrons, and dxy + dx²−y² − (dxz + dyz)/2 − dz² is 0.00, with z along the axis of Vzz; Cu2's d orbitals hold 9.66 electrons, and dxy + dx²−y² − (dxz + dyz)/2 − dz² is +0.01, with z along the axis of Vzz. These counts move charge from anions to cations, so they compare only between sites with like neighbours, and to about 0.03 electron. A positive imbalance makes Vzz more positive, but uneven p orbitals, which aren't counted, often outweigh it.", "At La and I, a coarser mesh of k-points may change the gradient by up to a quarter, or by 0.04 × 10²¹ V/m² where it is small.", "The remaining notes are on the crystal's structure and ground state.", "An estimate puts this formula's other structure higher. It rests on a stored DFT result in the DFT code's r²SCAN, shifted by a fit to the scale of the DFT code's r²SCAN+rVV10. Only the shift depends on a structure that a learned potential relaxed.", "No moments are counted, by the atomic spheres and the net moment, but the run that gives the ground state's energy is spin-polarised, which the real crystal may not be. Its spin density's absolute value adds up to 0.06 μB per atom. Other results here may be for a state without spin."]}, "run_times": {"this_property": ["r²SCAN+rVV10 single point with electric field gradients (5 atoms, 3,610 k-points): 24 s on 16 vCPUs (Intel Xeon).", "r²SCAN+rVV10 single point with electric field gradients (5 atoms, 1,800 k-points): 54 s on 4 vCPUs (Intel Xeon).", "r²SCAN+rVV10 single point (5 atoms, 864 k-points, spin-polarised): 3.1 min on 4 vCPUs (Intel Xeon).", "Together these used 23 vCPU-minutes."]}}